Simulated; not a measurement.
{"formula": "C12H14O2S", "space_group": "P-1", "property": "spin–orbit splittings at the band edges", "method": {"name": "r²SCAN with spin–orbit coupling", "program": "dft", "known_error": "In our tests on 11 semiconductors with no atom heavier than tellurium, r²SCAN's split-off energies were typically 5% under the measured ones (in Carrier and Wei, arXiv:cond-mat/0403409), while its gaps are usually too narrow, and its spin splittings have had only one test against measurement (Sakano et al., arXiv:1205.3005)."}, "notes": ["The bands, and so the gap, were made self-consistent with spin–orbit coupling, with no atom moved.", "The crystal has an inversion, which with time reversal keeps every level twofold, so no band's spins are split.", "Coordinates of k are in the reciprocal axes of the conventional cell.", "The remaining notes are on the crystal's structure and ground state.", "In a crystal of molecules, the gap in r²SCAN+rVV10 was typically 35 to 45% narrower than by G₀W₀ in our tests."], "structure": {"cell": {"a": 7.868, "b": 8.568, "c": 8.653, "alpha": 97.72, "beta": 108.37, "gamma": 106.48}, "sites": [["C", "2i", 0.0092, 0.295, -0.0013], ["C", "2i", 0.0202, 0.832, 0.7728], ["C", "2i", 0.0749, 0.2978, 0.1701], ["C", "2i", 0.1493, 0.8342, 0.1193], ["C", "2i", 0.1793, 0.9632, 0.8889], ["C", "2i", 0.1976, 0.5501, 0.4161], ["C", "2i", 0.2386, 0.9608, 0.0587], ["C", "2i", 0.2463, 0.4421, 0.2925], ["C", "2i", 0.3126, 0.1164, 0.884], ["C", "2i", 0.3098, 0.0449, 0.5671], ["C", "2i", 0.3991, 0.6477, 0.8794], ["C", "2i", 0.437, 0.1941, 0.0453], ["H", "2i", 0.0294, 0.1714, 0.3601], ["H", "2i", 0.085, 0.3957, 0.9555], ["H", "2i", 0.0865, 0.5969, 0.3506], ["H", "2i", 0.1467, 0.4776, 0.4971], ["H", "2i", 0.1951, 0.8358, 0.2515], ["H", "2i", 0.1696, 0.9462, 0.5201], ["H", "2i", 0.2667, 0.6716, 0.8222], ["H", "2i", 0.3121, 0.52, 0.2222], ["H", "2i", 0.3237, 0.6584, 0.4966], ["H", "2i", 0.3332, 0.0985, 0.4649], ["H", "2i", 0.3536, 0.3934, 0.3633], ["H", "2i", 0.3843, 0.5802, 0.9752], ["H", "2i", 0.4233, -0.0019, 0.6255], ["H", "2i", 0.4173, 0.5681, 0.7807], ["O", "2i", 0.131, 0.2422, 0.6476], ["O", "2i", 0.3949, 0.1013, 0.1535], ["S", "2i", 0.3174, 0.2144, 0.7196]], "relaxed_in": "r²SCAN+rVV10", "starting_structure": "a measured one from the Crystallography Open Database"}, "values": {"r²SCAN_gap_without_the_coupling_eV": 3.67, "r²SCAN_gap_with_the_coupling_eV": 3.67, "valence_top_at": "near k = (0.46, 0, −0.08)", "conduction_bottom_at": "near k = (0.04, 0.42, 0.25)", "valence_spin_splitting_meV": 0, "valence_spin_splitting_coefficient_α_eV_Å": 0, "conduction_spin_splitting_meV": 0, "conduction_spin_splitting_coefficient_α_eV_Å": 0}, "ground_state": {"method": "r²SCAN+rVV10", "program": "dft", "energy_above_hull_meV_per_atom": 175, "magnetic_order": "none"}, "notes_on_the_results": {"notes": ["Without the coupling, neither edge is a threefold level that lies clear of the other bands, so no split-off energy is given.", "The remaining notes are on the crystal's structure and ground state.", "Its volume ends 6% smaller than in the measured structure from which it began. The calculation leaves out thermal and zero-point expansion."]}, "run_times": {"this_property": ["r²SCAN single point, 2 runs (58 atoms): 11 s (3×3×3 k-mesh) and 13 s (80 k-points) on 16 vCPUs.", "r²SCAN single point with band energies, 3 runs (58 atoms, 3×3×3 k-mesh): from 10 s (bands at 15 k-points) to 20 s (bands at 107 k-points) on 16 vCPUs, summing to 47 s.", "r²SCAN+SOC single point with band energies (58 atoms, 3×3×3 k-mesh, with a search for the band edges over many further k-points): 32 s on 16 vCPUs (Intel Xeon).", "Together these used 27 vCPU-minutes."]}}